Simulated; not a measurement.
{"formula": "Y2HfCo2", "space_group": "Immm", "property": "magnetocrystalline anisotropy and orbital moments", "method": {"name": "r²SCAN with spin–orbit coupling, in the projected form, by second variation, summed by tetrahedra", "program": "dft", "known_error": "On 20 ferromagnetic metals in our tests, given their measured structures and orders, it had the measured easy direction for 16 and the anisotropy constant within a factor of two for 10, but another order can reverse its sign. r²SCAN has no unique form for spins that can tilt. On 60 random magnets with small cells, in the DFT code but with smearing, older PAW data and coarser k-meshes, the spin–orbit part in its multicollinear form, which we trust less, differed from the projected form's by a median of 21%, and had the other sign for 6. In the projected form, second variation came within 10% of self-consistent runs for 56 of the 58 of those that had both."}, "notes": ["With so heavy an element, second variation can be a third off a self-consistent result.", "The anisotropy is for 0 K, and includes the dipolar energy. We haven't tested the orbital moments against measurements.", "The remaining notes are on the crystal's structure and ground state.", "r²SCAN puts the magnetic metals Cr, Fe and Co too low in energy beside many of their compounds, so one that has been made can seem unstable, most of all where that element is among its competing phases.", "r²SCAN can give a metal moments that are too large, or that the real one lacks, and can choose the wrong order."], "values": {"anisotropy_constant_MJ_per_m3": 0.81, "anisotropy_energy_meV_per_magnetic_atom": 0.26, "easy_axis": "[1 0 0.01]", "hard_axis": "[−0.08 0 1]", "direction_is_clear_of_the_k_point_error": true, "orbital_moments_μB": {"spins along [1 0 0.01]": {"Y": -0.007, "Co": 0.045}, "spins along b": {"Y": -0.002, "Co": 0.041}}}, "structure": {"cell": {"a": 3.821, "b": 5.714, "c": 9.353}, "sites": [["Y", "4i", 0, 0, 0.2981], ["Hf", "2b", 0, 0.5, 0.5], ["Co", "4g", 0, 0.2993, 0]], "relaxed_in": "r²SCAN", "starting_structure": "a calculated one from the Alexandria database"}, "ground_state": {"method": "r²SCAN", "program": "dft", "energy_above_hull_meV_per_atom": 142, "magnetic_order": "antiferromagnetic"}, "notes_on_the_results": {"notes": ["In the calculated order, spins are parallel out to 3.42 Å, and opposed in all of the Co–Co pairs at 3.82 Å and in all at 4.46 Å. The real crystal's pattern can be another.", "Spin–orbit coupling is added to the collinear state by second variation. In r²SCAN the spin moments within atomic spheres are Y ±0.05, Co ±0.85 μB.", "The easiest direction is [1 0 0.01]. Spins along b cost 0.258 meV per magnetic atom more, and along [−0.08 0 1], the hardest, 0.356. The barrier between the first two is K = 0.81 MJ/m³, to within about 0.03 from the k-points and how they are summed. The order has less symmetry than the crystal, and this is for the domain whose spins are reversed by the shortest step along [1 1 −1] and kept by that along [111].", "In meV per magnetic atom, the energy along b less that along [1 0 0.01] is made of +0.262 from spin–orbit coupling in second variation with smearing, +0.002 from removing the smearing and −0.006 from the dipolar fields between the atoms (without a sample's shape). Half the change in each element's spin–orbit energy is Y +0.013, Hf +0.183, Co +0.065. That splits what two elements cause together equally between them, and would add up to the first part if second order were exact.", "Orbital moments are means over a site's atoms, projected on orthogonalised (Löwdin) atomic orbitals, in second variation, and positive where parallel to the atom's spin.", "The dipolar part is summed over the spin density of the run without spin–orbit coupling. It leaves out each atom's field on itself, taking an atom to be all the points that lie nearest to it.", "In its projected form, r²SCAN sees the spin density only along the direction that is being tested, so a tilt of the spins away from that direction has no exchange field.", "The finest k-mesh has 1,920 points. The directions' energies are summed on it by tetrahedra, which have no smearing but converge more slowly with the k-mesh. The density, the spin and orbital moments and the elements' shares have a Gaussian smearing of 0.1 eV. The PAW data and the cutoff, of 561 eV, are the defaults of the DFT code."]}, "run_times": {"this_property": ["r²SCAN single point (10 atoms, 240 k-points, spin-polarised): 47 s on 8 vCPUs (Intel Xeon).", "NumPy and SciPy, dipolar sum over the spin density: 5 s on 8 vCPUs (Intel Xeon).", "r²SCAN single point with force-theorem magnetic anisotropy, continued from the converged state (10 atoms, 240 k-points, 1,920-point k-mesh for the non-self-consistent bands, spin-polarised): 5.9 min on 8 vCPUs (Intel Xeon).", "Together these used 54 vCPU-minutes."]}}